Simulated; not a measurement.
{"formula": "Ca4TbO(BO3)3", "space_group": "Cm", "property": "infrared spectrum", "method": {"name": "r²SCAN, from the harmonic vibrations at Γ and the Born charges", "program": "our DFT code", "known_error": "In our tests of r²SCAN on 200 measured infrared and Raman lines of 41 crystals, half of the frequencies were within 1.6% and nine in ten within 7%, soft ones worst, but no intensity was compared with a measurement; none of those tests used our PAW files with 4f in the core."}, "notes": ["By symmetry, the optical modes are 27A′ + 24A″, seen in both Raman and infrared spectra.", "Only a few kinds of bond are examined in naming a mode's motion, so it may also stretch others.", "The lines are at their harmonic, transverse frequencies. Stability away from Γ wasn't calculated. Intensities are areas, averaged over directions and for a mole of the formula as it's written. A relative one has the largest as 100. Brackets give the direction of the field that is absorbed. Only the main shares of the kinetic energy are given.", "The remaining notes are on the crystal's structure and ground state.", "Tb is calculated as trivalent, with its 4f electrons held in the core, so their moment and levels are left out. Its PAW file is pslibrary's, regenerated with an added f projector that was set by agreement with VASP.", "Tb's filled 4f level can really lie above the anions' bands, and narrow the gap greatly.", "The gap in r²SCAN is usually too narrow, unless a real 4f level lies inside it."], "structure": {"cell": {"a": 8.064, "b": 15.968, "c": 3.536, "beta": 101.28}, "sites": [["Ca", "4b", 0, 0.1122, 0], ["Ca", "4b", 0.1215, 0.3171, 0.3268], ["Tb", "2a", 0.3605, 0, 0.6739], ["B", "2a", 0.7324, 0, 0.3723], ["B", "4b", 0.309, 0.1938, 0.7545], ["O", "2a", 0.1879, 0, 0.0945], ["O", "2a", 0.5581, 0, 0.2757], ["O", "4b", 0.1508, 0.1722, 0.5574], ["O", "4b", 0.3188, 0.4252, 0.4205], ["O", "4b", 0.3298, 0.2683, 0.9521], ["O", "4b", 0.4458, 0.1414, 0.75]], "relaxed_in": "r²SCAN", "starting_structure": "a calculated one from the Open Quantum Materials Database"}, "values": {"infrared_active_lines": 51, "strongest_line_cm-1": 1257, "its_intensity_km_per_mol": 3163, "total_intensity_km_per_mol": 13321, "highest_polar_longitudinal_frequency_cm-1": 1363, "lines": [{"frequency_cm-1": 50, "symmetry": "A″ (∥ b)", "relative_intensity": 0, "raman_active": true, "kinetic_energy": "O 48%, Ca 29%, Tb 23%"}, {"frequency_cm-1": 95, "symmetry": "A′ (⊥ b)", "relative_intensity": 1, "raman_active": true, "kinetic_energy": "Tb 52%, O 27%, Ca 18%"}, {"frequency_cm-1": 106, "symmetry": "A″ (∥ b)", "relative_intensity": 0, "raman_active": true, "kinetic_energy": "Ca 61%, O 37%"}, {"frequency_cm-1": 112, "symmetry": "A′ (⊥ b)", "relative_intensity": 1, "raman_active": true, "kinetic_energy": "Ca 57%, O 33%"}, {"frequency_cm-1": 127, "symmetry": "A′ (⊥ b)", "relative_intensity": 0, "raman_active": true, "kinetic_energy": "O 42%, Ca 26%, Tb 24%"}, {"frequency_cm-1": 134, "symmetry": "A″ (∥ b)", "relative_intensity": 7, "raman_active": true, "kinetic_energy": "O 46%, Ca 44%"}, {"frequency_cm-1": 143, "symmetry": "A″ (∥ b)", "relative_intensity": 0, "raman_active": true, "kinetic_energy": "Ca 64%, O 35%"}, {"frequency_cm-1": 152, "symmetry": "A′ (⊥ b)", "relative_intensity": 1, "raman_active": true, "kinetic_energy": "Ca 53%, Tb 29%, O 16%"}, {"frequency_cm-1": 162, "symmetry": "A″ (∥ b)", "relative_intensity": 2, "raman_active": true, "kinetic_energy": "O 58%, Tb 24%"}, {"frequency_cm-1": 174, "symmetry": "A′ (⊥ b)", "relative_intensity": 5, "raman_active": true, "kinetic_energy": "O 62%, Ca 35%"}, {"frequency_cm-1": 197, "symmetry": "A″ (∥ b)", "relative_intensity": 3, "raman_active": true, "kinetic_energy": "Ca 64%, O 30%"}, {"frequency_cm-1": 212, "symmetry": "A″ (∥ b)", "relative_intensity": 5, "raman_active": true, "kinetic_energy": "O 58%, Ca 32%"}, {"frequency_cm-1": 237, "symmetry": "A″ (∥ b)", "relative_intensity": 6, "raman_active": true, "kinetic_energy": "O 63%, Ca 25%", "motion": "shifts BO₃ groups"}, {"frequency_cm-1": 243, "symmetry": "A′ (⊥ b)", "relative_intensity": 12, "raman_active": true, "kinetic_energy": "O 53%, Ca 38%"}, {"frequency_cm-1": 246, "symmetry": "A″ (∥ b)", "relative_intensity": 0, "raman_active": true, "kinetic_energy": "O 55%, Ca 36%"}, {"frequency_cm-1": 248, "symmetry": "A′ (⊥ b)", "relative_intensity": 2, "raman_active": true, "kinetic_energy": "O 72%, Ca 21%"}, {"frequency_cm-1": 253, "symmetry": "A′ (⊥ b)", "relative_intensity": 17, "raman_active": true, "kinetic_energy": "O 73%", "motion": "shifts BO₃ groups"}, {"frequency_cm-1": 260, "symmetry": "A′ (⊥ b)", "relative_intensity": 2, "raman_active": true, "kinetic_energy": "O 54%, Ca 42%"}, {"frequency_cm-1": 271, "symmetry": "A″ (∥ b)", "relative_intensity": 0, "raman_active": true, "kinetic_energy": "O 82%, Ca 17%", "motion": "turns BO₃ groups"}, {"frequency_cm-1": 281, "symmetry": "A′ (⊥ b)", "relative_intensity": 7, "raman_active": true, "kinetic_energy": "Ca 61%, O 33%"}, {"frequency_cm-1": 293, "symmetry": "A′ (⊥ b)", "relative_intensity": 8, "raman_active": true, "kinetic_energy": "Ca 46%, O 38%"}, {"frequency_cm-1": 295, "symmetry": "A″ (∥ b)", "relative_intensity": 0, "raman_active": true, "kinetic_energy": "O 57%, Ca 35%"}, {"frequency_cm-1": 298, "symmetry": "A″ (∥ b)", "relative_intensity": 17, "raman_active": true, "kinetic_energy": "O 64%, Ca 31%"}, {"frequency_cm-1": 301, "symmetry": "A′ (⊥ b)", "relative_intensity": 3, "raman_active": true, "kinetic_energy": "O 61%, Ca 31%"}, {"frequency_cm-1": 302, "symmetry": "A″ (∥ b)", "relative_intensity": 0, "raman_active": true, "kinetic_energy": "O 48%, Ca 44%"}, {"frequency_cm-1": 308, "symmetry": "A′ (⊥ b)", "relative_intensity": 6, "raman_active": true, "kinetic_energy": "O 66%, Ca 32%"}, {"frequency_cm-1": 311, "symmetry": "A″ (∥ b)", "relative_intensity": 0, "raman_active": true, "kinetic_energy": "O 73%, Ca 23%", "motion": "turns BO₃ groups"}, {"frequency_cm-1": 322, "symmetry": "A′ (⊥ b)", "relative_intensity": 29, "raman_active": true, "kinetic_energy": "O 60%, Ca 33%"}, {"frequency_cm-1": 329, "symmetry": "A″ (∥ b)", "relative_intensity": 12, "raman_active": true, "kinetic_energy": "O 54%, Ca 41%"}, {"frequency_cm-1": 338, "symmetry": "A′ (⊥ b)", "relative_intensity": 3, "raman_active": true, "kinetic_energy": "O 69%, Ca 25%"}, {"frequency_cm-1": 379, "symmetry": "A″ (∥ b)", "relative_intensity": 2, "raman_active": true, "kinetic_energy": "O 88%"}, {"frequency_cm-1": 389, "symmetry": "A′ (⊥ b)", "relative_intensity": 12, "raman_active": true, "kinetic_energy": "O 97%", "motion": "stretches Tb–O"}, {"frequency_cm-1": 464, "symmetry": "A′ (⊥ b)", "relative_intensity": 7, "raman_active": true, "kinetic_energy": "O 94%", "motion": "stretches Tb–O"}, {"frequency_cm-1": 589, "symmetry": "A″ (∥ b)", "relative_intensity": 1, "raman_active": true, "kinetic_energy": "O 90%", "motion": "bends BO₃ groups"}, {"frequency_cm-1": 597, "symmetry": "A″ (∥ b)", "relative_intensity": 0, "raman_active": true, "kinetic_energy": "O 90%", "motion": "bends BO₃ groups"}, {"frequency_cm-1": 601, "symmetry": "A′ (⊥ b)", "relative_intensity": 0, "raman_active": true, "kinetic_energy": "O 89%", "motion": "bends BO₃ groups"}, {"frequency_cm-1": 610, "symmetry": "A′ (⊥ b)", "relative_intensity": 1, "raman_active": true, "kinetic_energy": "O 91%", "motion": "bends BO₃ groups"}, {"frequency_cm-1": 622, "symmetry": "A″ (∥ b)", "relative_intensity": 0, "raman_active": true, "kinetic_energy": "O 93%", "motion": "bends BO₃ groups"}, {"frequency_cm-1": 630, "symmetry": "A′ (⊥ b)", "relative_intensity": 1, "raman_active": true, "kinetic_energy": "O 90%", "motion": "bends BO₃ groups"}, {"frequency_cm-1": 738, "symmetry": "A′ (⊥ b)", "relative_intensity": 5, "raman_active": true, "kinetic_energy": "B 79%, O 21%", "motion": "bends BO₃ groups"}, {"frequency_cm-1": 745, "symmetry": "A″ (∥ b)", "relative_intensity": 1, "raman_active": true, "kinetic_energy": "B 80%, O 20%", "motion": "bends BO₃ groups"}, {"frequency_cm-1": 747, "symmetry": "A′ (⊥ b)", "relative_intensity": 9, "raman_active": true, "kinetic_energy": "B 78%, O 21%", "motion": "bends BO₃ groups"}, {"frequency_cm-1": 937, "symmetry": "A″ (∥ b)", "relative_intensity": 0, "raman_active": true, "kinetic_energy": "O 99%", "motion": "stretches B–O symmetrically"}, {"frequency_cm-1": 939, "symmetry": "A′ (⊥ b)", "relative_intensity": 0, "raman_active": true, "kinetic_energy": "O 99%", "motion": "stretches B–O symmetrically"}, {"frequency_cm-1": 950, "symmetry": "A′ (⊥ b)", "relative_intensity": 0, "raman_active": true, "kinetic_energy": "O 100%", "motion": "stretches B–O symmetrically"}, {"frequency_cm-1": 1231, "symmetry": "A′ (⊥ b)", "relative_intensity": 67, "raman_active": true, "kinetic_energy": "B 75%, O 25%", "motion": "stretches B–O antisymmetrically"}, {"frequency_cm-1": 1257, "symmetry": "A″ (∥ b)", "relative_intensity": 100, "raman_active": true, "kinetic_energy": "B 75%, O 25%", "motion": "stretches B–O antisymmetrically"}, {"frequency_cm-1": 1272, "symmetry": "A′ (⊥ b)", "relative_intensity": 61, "raman_active": true, "kinetic_energy": "B 73%, O 27%", "motion": "stretches B–O antisymmetrically"}, {"frequency_cm-1": 1291, "symmetry": "A″ (∥ b)", "relative_intensity": 0, "raman_active": true, "kinetic_energy": "B 75%, O 25%", "motion": "stretches B–O antisymmetrically"}, {"frequency_cm-1": 1314, "symmetry": "A′ (⊥ b)", "relative_intensity": 0, "raman_active": true, "kinetic_energy": "B 72%, O 28%", "motion": "stretches B–O antisymmetrically"}, {"frequency_cm-1": 1354, "symmetry": "A″ (∥ b)", "relative_intensity": 0, "raman_active": true, "kinetic_energy": "B 70%, O 29%", "motion": "stretches B–O antisymmetrically"}]}, "ground_state": {"method": "r²SCAN", "program": "our DFT code", "energy_above_hull_meV_per_atom": 2, "magnetic_order_without_4f_moments": "none"}, "notes_on_the_results": {"notes": ["The Born charges, as means over directions and each element's atoms, are 2.40 for Ca, 3.72 for Tb, 1.99 for B and −1.93 for O. A line's dipole needn't follow from the mean Born charges, since their principal values run from 0.42 to 3.02 for B and from −2.92 to −1.33 for O."]}, "run_times": {"this_property": ["Our DFT code, r²SCAN DFPT Γ-point phonons, permittivity and Born charges with their ground state (18 atoms, 48 k-points): 8.3 min on 16 vCPUs (AMD EPYC)."]}}